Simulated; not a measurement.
{"formula": "CaCuSn", "space_group": "Imm2", "property": "plasma frequency and Fermi velocity", "method": {"name": "r²SCAN", "program": "The DFT code and BoltzTraP2 26.3.1", "known_error": "In our tests on 28 metals, its plasma frequencies missed the measured ones by 13% in the median and were mostly too high, most of all in the magnets Fe and FeSn, at 1.7 and 2.6 times the measured."}, "notes": ["BoltzTraP2 interpolated the bands from 258 irreducible k-points. The sums over the Fermi surface are at 300 K, without spin–orbit coupling. The plasma frequency is Drude's, unscreened. All electrons are taken to have one mean free path λ, which isn't calculated. Correlations that make electrons heavier are left out."], "structure": {"cell": {"a": 4.574, "b": 22.106, "c": 7.88}, "sites": [["Ca", "2a", 0, 0, 0], ["Ca", "2b", 0, 0.5, 0.0847], ["Ca", "4d", 0, 0.165, 0.083], ["Ca", "4d", 0, 0.3306, 0.0032], ["Cu", "4d", 0, 0.0725, 0.3789], ["Cu", "4d", 0, 0.2301, 0.71], ["Cu", "4d", 0, 0.3958, 0.3775], ["Sn", "4d", 0, 0.0998, 0.7064], ["Sn", "4d", 0, 0.2667, 0.381], ["Sn", "4d", 0, 0.4323, 0.7079]], "relaxed_in": "r²SCAN", "starting_structure": "a calculated one from the Materials Project"}, "values": {"plasma_frequency_eV": 3.11, "rms_fermi_velocity_1e5_m_per_s": 4.96, "resistivity_times_mean_free_path_1e-16_ohm_m2": 27.5, "lowest_plasma_frequency_eV": 2.3, "highest_plasma_frequency_eV": 4.05, "resistivity_times_mean_free_path_along_best_axis_1e-16_ohm_m2": 16.1, "resistivity_times_mean_free_path_along_worst_axis_1e-16_ohm_m2": 43.9}, "ground_state": {"method": "r²SCAN", "program": "dft", "energy_above_hull_meV_per_atom": 4, "magnetic_order": "none"}, "notes_on_the_results": {"notes": ["The plasma frequency is 4.05 eV along a, 2.70 along c and 2.30 along b, with a root mean square of 3.11.", "The resistivity times λ is 16.1 × 10⁻¹⁶ Ω m² along a, 41.8 along c and 43.9 along b, with a harmonic mean of 27.5."]}, "run_times": {"this_property": ["r²SCAN single point with band energies, 5 runs (18 atoms, 135 k-points): from 30 s (bands at 40 k-points) to 2.4 min (bands at 320 k-points) on 16 vCPUs, summing to 6.8 min.", "BoltzTraP2, band interpolation and Boltzmann transport, 3 runs (18 atoms, 8 bands): from 3 s (40 irreducible k-points) to 5 s (258 irreducible k-points) on 4 vCPUs (AMD EPYC), summing to 12 s.", "Together these used 1.8 vCPU-hours."]}}